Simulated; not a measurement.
{"material": "amorphous SiO₂/largely crystalline HfO₂ with an oxide layer of 75% Ta and 25% Pm", "family": "dipole layers between amorphous silica and largely crystalline hafnia", "design": {"dopant": "Pm", "codopant": "Ta", "share": 75}, "added_cations_1e14_per_cm2": {"Pm": 1.81, "Ta": 5.44}, "method": "Learned potentials made this structure. NEP89 quenched the two films, and PET-MAD relaxed them, and then, with every mass set to 25 u, melted the middle of the stack at 5000 K, held it at 3200 K for 4.5 ps, cooled it to 1400 K in 9 ps and then to 100 K, and relaxed it. r²SCAN in our DFT code at 500 eV (PAW, Γ point, dipole correction) then relaxed it for up to 12 steps, towards 0.12 eV/Å. Atoms tagged 0 stayed where the potentials put them, and those tagged 2 moved as one body. The undoped stacks' and crystalline oxides' values were calculated beforehand in our DFT code, with the same PAW files. A threshold shift is the vacuum step of a blank, which is the same stack with a layer of HfO₂, less this stack's. The learned potential is poor for open 4f shells, so it melted La in place of Pm, and only the DFT relaxation tells the two apart. There Pm is trivalent, with its 4f electrons held in the core, so their levels are left out of the gap.", "check_against_measurements": "This method missed its check: for six elements, differences between mean shifts were 0.32 V off, where 0.25 was allowed and predicting no change gives 0.44. That supports a large change's direction, and not its size. The other quantities are unchecked. No measured shift was compared for Pm.", "limits": "There is no silicon channel, gate metal or fixed charge, and the layer was put at the interface by hand. The potentials have no explicit long-range electrostatics. PET-MAD's energies favour large dipoles more than r²SCAN's do, so it probably exaggerates differences between layers. The slab's free faces can set its gap. The melt's height is fixed by an assumed volume for each oxide, which the added thickness mostly repeats.", "note": "This is one small glass. Its step scatters from glass to glass by 0.6 to 1.2 V, depending on the layer, so only the mean of many is a prediction. A state's shares are as our DFT code divides it among the atoms, and another division would give other shares.", "caution": "Some of these results are doubtful; see the notes after them.", "zero_of_the_shifts": "The blank only adds HfO₂ to HfO₂, which should shift nothing, yet its vacuum step lies 0.26 ± 0.05 V from that of the stack with no layer, for an unknown cause. So the zero of these shifts is unsure by about that much, and those from the blank were mostly more negative than the measured ones. This layer's mean shift is negative from the blank and positive from the stack with no layer, so the calculation doesn't show which way it moves a threshold.", "threshold_shift_of_all_cells_V": {"mean": -0.23, "standard_error": 0.068, "cells": 128, "mean_from_the_stack_with_no_layer": 0.035}, "r2SCAN": {"vacuum_step_hafnia_less_silica_eV": -2.223, "slab_gap_eV": 3.679, "highest_filled_state_shares": {"Si": 0.02, "O": 0.95, "Hf": 0.0, "Pm": 0.02, "Ta": 0.01}, "lowest_empty_state_shares": {"Si": 0.0, "O": 0.36, "Hf": 0.08, "Pm": 0.01, "Ta": 0.55}, "threshold_shift_V": 0.714, "largest_force_left_eV_per_angstrom": 0.168, "dopants": {"Pm": {"effective_coordination_number": 4.95, "oxygen_bond_angstrom": 2.332, "share_of_its_oxygens_on_Si": 0.2, "share_of_its_oxygens_on_Hf": 0.3}, "Ta": {"effective_coordination_number": 5.01, "oxygen_bond_angstrom": 1.948, "share_of_its_oxygens_on_Si": 0.29, "share_of_its_oxygens_on_Hf": 0.5}}, "Si_O_Si_bridges": 43, "oxygens_on_one_Si": 10, "O_O_bonds": 0}, "structure_from_the_learned_potentials": {"cell_angstrom": [10.5, 10.5, 30.0], "elements": "Si O O O O O O Si O Si O O Si O Si Si O O O O O O O Si O Si Si Si O Si O O Si O Si O O O Si Si O O O O O O Si Si O O O O O O Si Si O O O O O Si Si O O O O Si O Si O Si O Hf Hf O Hf Hf Hf O O Hf Hf O O Hf Hf O Hf O O O O O O O Hf O Hf Hf O O O Hf O O O O O O Hf O O Hf O O O Hf O O O Hf O O O Hf O Hf O O O O O O O Hf Hf O Hf Hf O O O O O Pm O O Ta O Ta O O O O O O O Ta Ta Ta Ta O O O O O Pm O O", "tags": "00010101010100010110011010101001110000010110100111100011001011001011111012222121222122121121212221111221221122111111122222211221112121211221211111111111111111111111111111", "positions_angstrom": [[4.192, 7.309, 6.436], [10.113, 2.678, 7.112], [5.676, 0.878, 5.314], [0.572, 4.949, 13.523], [7.445, 2.252, 6.82], [4.068, 6.846, 12.356], [2.158, 2.069, 6.591], [5.244, 7.928, 12.062], [2.629, 6.923, 6.208], [8.726, 2.255, 13.041], [1.363, 6.406, 8.537], [2.353, 5.801, 10.818], [7.486, 5.762, 8.77], [6.693, 7.176, 8.657], [5.198, 10.013, 6.133], [9.347, 0.269, 9.629], [8.448, 8.192, 6.57], [7.588, 5.421, 10.345], [8.699, 7.675, 11.193], [10.499, 6.681, 6.169], [5.989, 3.708, 5.446], [2.331, 2.193, 11.184], [0.684, 7.91, 10.758], [3.377, 1.341, 7.386], [9.506, 10.111, 11.083], [1.363, 6.176, 6.909], [9.307, 10.064, 14.003], [5.959, 2.256, 6.196], [4.054, 4.104, 11.874], [1.162, 3.162, 7.272], [6.44, 9.789, 7.154], [8.664, 5.539, 12.734], [1.04, 6.401, 10.16], [7.391, 1.542, 12.381], [8.837, 1.728, 7.417], [5.156, 6.067, 6.077], [8.263, 9.516, 8.973], [6.666, 4.734, 7.816], [5.213, 7.354, 9.274], [10.016, 4.741, 12.282], [4.788, 8.552, 5.53], [0.047, 4.073, 16.132], [4.8, 5.928, 9.996], [4.737, 2.256, 7.296], [2.713, 2.69, 13.77], [1.644, 3.34, 8.828], [6.424, 5.077, 6.222], [3.438, 2.629, 12.343], [6.213, 1.745, 18.924], [0.307, 6.47, 15.832], [9.634, 3.184, 12.046], [8.926, 6.031, 8.087], [8.643, 1.626, 9.024], [3.774, 10.405, 6.802], [0.868, 5.086, 15.11], [7.852, 6.396, 11.639], [4.245, 7.67, 8.034], [7.83, 5.786, 5.722], [5.181, 8.424, 10.491], [1.404, 4.589, 6.586], [10.126, 8.892, 13.179], [9.937, 8.618, 11.57], [8.938, 6.659, 6.576], [8.978, 0.225, 6.804], [9.722, 1.064, 13.533], [2.813, 1.052, 8.884], [10.444, 5.375, 10.836], [1.726, 1.897, 9.713], [0.41, 0.914, 9.553], [3.851, 5.605, 11.298], [6.544, 6.999, 12.331], [8.029, 9.513, 7.362], [7.55, 9.891, 17.403], [9.525, 1.502, 24.259], [4.277, 9.336, 23.158], [0.778, 7.896, 24.683], [6.026, 1.5, 24.26], [0.609, 3.017, 19.036], [9.525, 6.752, 24.258], [4.331, 9.642, 21.083], [2.527, 8.219, 22.866], [7.775, 9.338, 23.162], [2.526, 6.748, 24.255], [4.163, 4.349, 20.807], [0.773, 5.456, 24.625], [0.776, 4.085, 23.157], [9.599, 5.747, 20.568], [7.771, 5.458, 24.632], [2.578, 0.694, 20.579], [9.634, 7.161, 18.664], [7.777, 2.65, 24.685], [9.294, 1.829, 19.064], [6.026, 2.971, 22.87], [3.74, 4.954, 18.09], [7.777, 7.9, 24.686], [4.275, 7.897, 24.684], [7.774, 4.088, 23.16], [0.444, 1.604, 17.287], [7.696, 8.462, 19.11], [5.966, 0.488, 20.622], [7.784, 9.568, 20.821], [2.526, 2.968, 22.865], [4.274, 2.647, 24.684], [4.246, 8.312, 19.387], [7.771, 0.209, 24.634], [9.514, 0.249, 22.674], [6.23, 4.363, 19.041], [4.916, 2.447, 17.014], [0.778, 2.647, 24.683], [2.522, 0.244, 22.673], [2.442, 5.664, 20.422], [7.914, 6.884, 20.602], [4.296, 6.841, 20.792], [4.451, 3.211, 18.976], [5.241, 5.524, 15.655], [1.247, 8.745, 17.274], [9.642, 9.824, 18.84], [0.776, 9.335, 23.157], [9.525, 8.223, 22.87], [6.021, 0.248, 22.674], [0.773, 0.206, 24.627], [4.276, 4.086, 23.157], [2.523, 5.494, 22.672], [7.727, 1.62, 21.007], [6.084, 7.278, 19.04], [6.026, 6.749, 24.259], [6.02, 5.497, 22.672], [6.067, 5.81, 20.516], [0.649, 9.616, 21.007], [0.701, 6.908, 20.802], [4.276, 0.206, 24.629], [0.754, 1.637, 20.613], [6.027, 8.222, 22.87], [2.542, 2.417, 18.905], [9.514, 5.498, 22.673], [7.733, 3.063, 19.574], [9.525, 0.48, 20.618], [9.526, 2.973, 22.87], [2.526, 1.499, 24.257], [0.874, 8.448, 19.293], [4.276, 5.455, 24.628], [4.106, 7.778, 17.357], [7.785, 4.378, 21.093], [0.786, 4.28, 20.961], [8.155, 3.166, 14.225], [6.926, 3.883, 15.835], [2.308, 10.404, 15.168], [4.271, 10.321, 16.926], [6.118, 0.457, 13.335], [2.588, 9.787, 19.217], [9.312, 0.594, 17.21], [7.718, 9.861, 13.779], [5.956, 0.869, 15.161], [5.241, 9.295, 12.923], [4.332, 1.701, 20.584], [2.429, 4.862, 15.535], [7.895, 1.822, 16.873], [2.477, 7.239, 19.177], [5.925, 0.629, 17.17], [9.961, 5.633, 17.337], [2.768, 9.004, 16.271], [3.735, 6.031, 16.46], [8.217, 5.528, 16.843], [9.27, 4.34, 18.98], [1.061, 5.012, 18.555], [9.636, 10.136, 15.622], [5.792, 9.78, 18.992], [2.561, 2.043, 15.843], [4.697, 1.563, 12.572], [2.911, 7.444, 15.26]]}, "structure_after_r2SCAN": {"cell_angstrom": [10.5, 10.5, 30.0], "elements": "Si O O O O O O Si O Si O O Si O Si Si O O O O O O O Si O Si Si Si O Si O O Si O Si O O O Si Si O O O O O O Si Si O O O O O O Si Si O O O O O Si Si O O O O Si O Si O Si O Hf Hf O Hf Hf Hf O O Hf Hf O O Hf Hf O Hf O O O O O O O Hf O Hf Hf O O O Hf O O O O O O Hf O O Hf O O O Hf O O O Hf O O O Hf O Hf O O O O O O O Hf Hf O Hf Hf O O O O O Pm O O Ta O Ta O O O O O O O Ta Ta Ta Ta O O O O O Pm O O", "tags": "00010101010100010110011010101001110000010110100111100011001011001011111012222121222122121121212221111221221122111111122222211221112121211221211111111111111111111111111111", "positions_angstrom": [[4.192, 7.309, 6.436], [10.113, 2.678, 7.112], [5.676, 0.878, 5.314], [0.421, 4.425, 13.332], [7.445, 2.252, 6.82], [4.069, 6.656, 12.311], [2.158, 2.069, 6.591], [5.194, 7.79, 12.075], [2.629, 6.923, 6.208], [8.422, 2.153, 12.643], [1.363, 6.406, 8.537], [2.31, 5.656, 10.81], [7.486, 5.762, 8.77], [6.693, 7.176, 8.657], [5.198, 10.013, 6.133], [9.342, 0.251, 9.585], [8.448, 8.192, 6.57], [7.542, 5.394, 10.339], [8.659, 7.65, 11.096], [10.499, 6.681, 6.169], [5.989, 3.708, 5.446], [2.156, 2.169, 11.172], [0.687, 7.799, 10.759], [3.377, 1.341, 7.386], [9.583, 10.058, 11.007], [1.363, 6.176, 6.909], [9.126, 10.032, 13.731], [5.959, 2.256, 6.196], [4.11, 3.964, 11.665], [1.162, 3.162, 7.272], [6.44, 9.789, 7.154], [8.706, 5.512, 12.654], [1.031, 6.309, 10.132], [7.242, 1.296, 11.89], [8.837, 1.728, 7.417], [5.156, 6.067, 6.077], [8.263, 9.516, 8.973], [6.666, 4.734, 7.816], [5.213, 7.354, 9.274], [9.885, 4.551, 12.06], [4.788, 8.552, 5.53], [-0.249, 4.0, 16.068], [4.764, 5.904, 9.912], [4.737, 2.256, 7.296], [2.91, 2.703, 13.672], [1.644, 3.34, 8.828], [6.424, 5.077, 6.222], [3.409, 2.551, 12.171], [5.769, 1.832, 18.449], [-0.112, 6.293, 15.254], [9.337, 3.082, 11.663], [8.926, 6.031, 8.087], [8.643, 1.626, 9.024], [3.774, 10.405, 6.802], [0.577, 4.846, 14.882], [7.84, 6.38, 11.612], [4.245, 7.67, 8.034], [7.83, 5.786, 5.722], [5.183, 8.368, 10.53], [1.404, 4.589, 6.586], [10.05, 8.841, 13.088], [9.93, 8.549, 11.484], [8.938, 6.659, 6.576], [8.978, 0.225, 6.804], [9.462, 1.069, 13.302], [2.813, 1.052, 8.884], [10.4, 5.264, 10.693], [1.673, 1.87, 9.662], [0.4, 0.861, 9.426], [3.839, 5.484, 11.188], [6.549, 6.95, 12.368], [8.029, 9.513, 7.362], [7.18, 10.032, 16.954], [9.151, 1.511, 23.699], [3.904, 9.344, 22.598], [0.405, 7.905, 24.122], [5.652, 1.509, 23.7], [0.261, 3.176, 18.242], [9.151, 6.76, 23.698], [3.94, 9.668, 20.536], [2.153, 8.228, 22.306], [7.401, 9.347, 22.601], [2.153, 6.757, 23.695], [3.805, 4.333, 20.326], [0.399, 5.464, 24.065], [0.402, 4.093, 22.596], [9.312, 5.736, 20.004], [7.397, 5.467, 24.071], [2.163, 0.624, 20.064], [9.15, 7.324, 18.039], [7.403, 2.659, 24.125], [9.006, 1.986, 18.544], [5.653, 2.98, 22.31], [3.324, 5.196, 17.869], [7.404, 7.908, 24.126], [3.902, 7.905, 24.124], [7.401, 4.097, 22.599], [0.137, 1.56, 16.738], [7.368, 8.495, 18.614], [5.574, 0.546, 20.08], [7.38, 9.609, 20.295], [2.152, 2.977, 22.304], [3.9, 2.656, 24.124], [3.895, 8.352, 18.87], [7.398, 0.218, 24.074], [9.14, 0.258, 22.114], [5.841, 4.438, 18.462], [4.588, 2.538, 16.49], [0.405, 2.656, 24.123], [2.148, 0.253, 22.113], [2.096, 5.706, 19.824], [7.584, 6.897, 20.046], [3.966, 6.853, 20.252], [4.057, 3.293, 18.505], [4.877, 5.5, 15.35], [0.835, 8.65, 16.727], [9.29, 9.958, 18.363], [0.403, 9.344, 22.597], [9.151, 8.232, 22.31], [5.648, 0.256, 22.114], [0.399, 0.214, 24.066], [3.902, 4.094, 22.597], [2.149, 5.503, 22.112], [7.372, 1.647, 20.392], [5.738, 7.368, 18.519], [5.653, 6.757, 23.698], [5.646, 5.506, 22.112], [5.743, 5.853, 19.959], [0.342, 9.715, 20.464], [0.28, 7.026, 20.25], [3.903, 0.214, 24.069], [0.493, 1.72, 19.887], [5.653, 8.23, 22.31], [2.188, 2.713, 17.994], [9.14, 5.507, 22.113], [7.351, 3.112, 18.942], [9.226, 0.632, 20.085], [9.152, 2.981, 22.31], [2.152, 1.508, 23.697], [0.495, 8.505, 18.737], [3.902, 5.463, 24.068], [3.758, 7.868, 16.849], [7.413, 4.372, 20.515], [0.402, 4.32, 20.436], [7.698, 3.072, 13.729], [6.442, 3.802, 15.308], [1.895, 10.345, 14.67], [3.861, 10.459, 16.338], [5.973, 0.322, 12.986], [2.205, 9.86, 18.576], [8.931, 0.715, 16.786], [7.562, 9.742, 13.452], [5.814, 0.92, 14.758], [5.036, 9.136, 12.95], [3.846, 1.712, 19.966], [2.111, 4.718, 15.375], [7.507, 2.042, 16.552], [2.121, 7.374, 18.727], [5.546, 0.701, 16.718], [9.402, 5.777, 16.805], [2.369, 8.96, 15.759], [3.363, 6.044, 16.091], [7.752, 5.509, 16.151], [8.817, 4.474, 18.345], [0.574, 5.281, 18.196], [9.328, 10.102, 15.35], [5.343, 9.885, 18.434], [2.393, 1.86, 15.583], [4.562, 1.375, 12.203], [2.497, 7.344, 14.821]]}, "notes_on_the_results": {"known_limit": "Where our DFT code holds a lanthanide's 4f shell in the core, it uses pslibrary's PAW files with an added f projector. That projector was set by agreement with VASP, so a repeat in VASP isn't wholly independent. "}, "run_times": ["melt and quench of 2 cells with the learned potential PET-MAD, 64 runs (170 atoms): 2,063 to 6,745 s each on 4 vCPUs (AMD EPYC, Intel Xeon).", "r²SCAN relaxation in our DFT code, 128 runs (170 atoms): 132 to 729 s each on 16 vCPUs (AMD EPYC, Intel Xeon).", "HSE06 single point in our DFT code, 4 runs (170 atoms): 686 to 1,830 s each on 16 vCPUs (AMD EPYC, Intel Xeon)."]}